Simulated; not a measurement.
{"formula": "AgInSn", "space_group": "Cm", "property": "Mössbauer parameters", "of": {"nucleus": "119Sn"}, "method": {"name": "r²SCAN", "program": "dft", "known_error": "In our tests its isomer shifts missed 27 measured ones by 0.12 mm/s on average, and its splittings were typically a quarter off, and too large for tin(II)."}, "notes": ["The parameters are for atoms at rest. Velocities are for the γ ray of 23.87 keV. The splitting has the sign of eQVzz, for the excited level's tabulated quadrupole moment Q of −132 mb (Stone, IAEA, INDC(NDS)-0833, 2021). A site's number counts its element's sites in the structure's order.", "The isomer shift is against CaSnO₃ or SnO₂, from the density at the nucleus by a straight line that is fitted to the measured shifts of 27 sites. How well it ranks similar crystals hasn't been tested.", "Spin–orbit coupling is left out, which can move the gradients at and beside In and Sn. In our tests it moved some heavy elements' by next to nothing, and Bi's in Bi₂Se₃ by over half.", "The remaining notes are on the crystal's structure and ground state.", "r²SCAN puts grey tin, the reference for Sn, about 0.1 eV per atom too far below white tin, the metal (against the real difference in Mehl et al., arXiv:2010.07168). So a metal's formation energy can be about 0.1 eV too high for each Sn atom, as our fit to measured intermetallics also finds, with a wide scatter. That changes its energy above the hull only where elemental Sn is a competing phase."], "structure": {"cell": {"a": 9.703, "b": 4.414, "c": 7.994, "beta": 122.31}, "sites": [["Ag", "2a", 0, 0, 0], ["Ag", "2a", 0.2996, 0, 0.3663], ["In", "2a", 0.3143, 0, 0.7465], ["In", "2a", 0.7341, 0, 0.0515], ["Sn", "2a", 0.5568, 0, 0.2847], ["Sn", "2a", 0.9699, 0, 0.6209]], "relaxed_in": "r²SCAN", "starting_structure": "a calculated one from the Alexandria database"}, "values": {"sites": {"Sn1": {"isomer_shift_mm_per_s": 2.73, "quadrupole_splitting_mm_per_s": -0.83, "Vzz_1e21_V_per_m2": 9.87, "asymmetry": 0.26, "Vzz_axis": "at 85° to its shortest bond (to Ag)"}, "Sn2": {"isomer_shift_mm_per_s": 2.4, "quadrupole_splitting_mm_per_s": 0.08, "Vzz_1e21_V_per_m2": -0.95, "asymmetry": 0.32, "Vzz_axis": "at 83° to its shortest bond (to Ag)"}}, "mean_isomer_shift_mm_per_s": 2.57}, "ground_state": {"method": "r²SCAN", "program": "dft", "energy_above_hull_meV_per_atom": 89, "magnetic_order": "none"}, "notes_on_the_results": {"notes": ["At Sn2, a coarser mesh of k-points changes the quadrupole splitting by 0.02 mm/s.", "By Löwdin's projections, Sn1's valence shell holds 1.68 s and 2.53 p electrons, of which the p orbital along the axis of Vzz holds 0.73 electrons, and the two across it 0.90 each on average; Sn2's valence shell holds 1.52 s and 2.66 p electrons, of which the p orbital along the axis of Vzz holds 0.88 electrons, and the two across it 0.89 each on average. These counts move charge from anions to cations, so they compare only between sites with like neighbours, and to about 0.03 electron. In our tests an imbalance of under 0.2 electron followed the gradient poorly. In a few test crystals an s electron was worth about +3.6 mm/s of shift, and a p electron −0.4.", "The remaining notes are on the crystal's structure and ground state.", "The crystal's relaxation began in space group P1 with 6 atoms in the primitive cell, and ended within 0.03 Å of the higher symmetry of space group Cm."]}, "run_times": {"this_property": ["r²SCAN single point with electric field gradients, 2 runs (6 atoms): 53 s (3,040 k-points) and 55 s (1,440 k-points) on 16 vCPUs.", "r²SCAN single point (6 atoms, 660 k-points): 15 s on 16 vCPUs (AMD EPYC).", "Together these used 33 vCPU-minutes."]}}